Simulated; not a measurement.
{"formula": "Cu2CoF9", "space_group": "C2/m", "property": "effective masses", "method": {"name": "r²SCAN+U without spin–orbit coupling or phonons, as the bare bands' conductivity masses, averaged over each edge's carriers at 300 K", "program": "The DFT code and BoltzTraP2 26.3.1"}, "notes": ["A carrier's mass is the harmonic mean over directions.", "The distance to the next band is the least at one k-point, among the states within 0.1 eV of the edge.", "The moments are held in their order, which a real crystal may have lost at 300 K. Another order, even of nearly the same energy, can halve or double a heavy mass.", "Values are capped at 50 mₑ. A heavier mass is only rough, and the interpolation's noise can make it far too light.", "These masses can depend strongly on the U, and with the same U two codes differed by a quarter in one of our tests. Real carriers in such a crystal may hop as small polarons, which are left out.", "The remaining notes are on the crystal's structure and ground state.", "r²SCAN+U can choose the wrong magnetic order, or give one to a crystal that really has none.", "With a U, an order of the d orbitals can distort a crystal far more than it really does."], "caution": "Some of these results are doubtful; see the notes after them.", "structure": {"cell": {"a": 9.177, "b": 5.326, "c": 6.467, "beta": 90.49}, "sites": [["Cu", "4i", 0.334, 0, 0.6647], ["Co", "2a", 0, 0, 0], ["F", "2d", 0, 0.5, 0.5], ["F", "4f", 0.25, 0.25, 0.5], ["F", "4i", 0.1714, 0, 0.8357], ["F", "8j", 0.08, 0.2518, 0.1676]], "relaxed_in": "r²SCAN+U (U = 2.3 eV on Co)", "starting_structure": "a calculated one, made by putting other elements into a structure from the Materials Project or the Crystallography Open Database and relaxing it with the learned potential PET-OMat"}, "values": {"electron_mass_mₑ": 1.9, "electron_masses_by_direction_mₑ": {"along a": 1.2, "along b": 1.4, "along c": 20}, "electron_density_of_states_mass_mₑ": 3.4, "effective_density_of_conduction_states_at_300_K_per_cm3": 1.6e+20, "distance_to_the_next_conduction_band_of_its_spin_eV": 0.22, "hole_mass_mₑ": 14, "hole_masses_by_direction_mₑ": {"along a": 6.0, "along b": 21, "along c": "over 50"}, "hole_density_of_states_mass_mₑ": 9.1, "effective_density_of_valence_states_at_300_K_per_cm3": 6.8e+20, "distance_to_the_next_valence_band_of_its_spin_eV": 0.2}, "ground_state": {"method": "r²SCAN+U", "program": "dft", "energy_above_hull_meV_per_atom": 36, "magnetic_order": "antiferromagnetic"}, "notes_on_the_results": {"notes": ["Holes: 6.04 mₑ along a, 21.2 along b and 300 along c, with a harmonic mean of 13.9. Their density-of-states mass, with all bands and valleys, is 9.06 mₑ. At the edge's own wavevector, the next band of its spin lies 0.49 eV lower. Among the states within 0.1 eV of the edge, that vertical distance falls to about 0.20 eV.", "The gap of these bands, 1.20 eV, is well under HSE06's, 2.80, but HSE06 can overstate the gaps of such compounds, so either may be the nearer.", "The magnetic cell is twice as large as the crystal's primitive cell. That folds the bands, so the next band can be the same one, brought from another wavevector.", "The remaining notes are on the crystal's structure and ground state.", "The crystal's structure is within 0.1 Å of space group P-3m1.", "The crystal's relaxation began in space group P-3m1 with 12 atoms in the primitive cell, and didn't keep that symmetry.", "The crystal has moments on Cu, which has no U, and in our tests on such compounds the gap in r²SCAN+U was typically a third of HSE06's."], "on_the_method": {"known_error": "We have no test on magnets or on bands as narrow as its holes', whose masses depend strongly on the functional and the U, and whose real carriers often hop as small polarons."}}, "run_times": {"this_property": ["r²SCAN+U single point with band energies, 5 runs (24 atoms, 120 k-points, spin-polarised): from 26 s (bands at 57 k-points) to 74 s (bands at 320 k-points) on 16 vCPUs (AMD EPYC), summing to 4.7 min.", "BoltzTraP2, band interpolation and Boltzmann transport (24 atoms, 14 bands, 557 irreducible k-points): 9 s on 4 vCPUs (AMD EPYC).", "Together these used 75 vCPU-minutes."]}}